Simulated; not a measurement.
{"formula": "TlCu3S3", "space_group": "Pm-3n", "property": "plasma frequency and Fermi velocity", "method": {"name": "r²SCAN", "program": "The DFT code and BoltzTraP2 26.3.1", "known_error": "In our tests on 28 metals, its plasma frequencies missed the measured ones by 13% in the median and were mostly too high, most of all in the magnets Fe and FeSn, at 1.7 and 2.6 times the measured."}, "notes": ["BoltzTraP2 interpolated the bands from 91 irreducible k-points. The sums over the Fermi surface are at 300 K, without spin–orbit coupling. The plasma frequency is Drude's, unscreened. All electrons are taken to have one mean free path λ, which isn't calculated. Correlations that make electrons heavier are left out."], "structure": {"cell": {"a": 6.441}, "sites": [["Tl", "2a", 0, 0, 0], ["Cu", "6c", 0.25, 0, 0.5], ["S", "6d", 0.25, 0.5, 0]], "relaxed_in": "r²SCAN", "starting_structure": "a calculated one from the Alexandria database"}, "values": {"plasma_frequency_eV": 2.66, "rms_fermi_velocity_1e5_m_per_s": 2.76, "resistivity_times_mean_free_path_1e-16_ohm_m2": 22.7}, "ground_state": {"method": "r²SCAN", "program": "dft", "energy_above_hull_meV_per_atom": 4, "magnetic_order": "none"}, "notes_on_the_results": {"notes": ["On their own k-mesh, these sums have 0.68 states per eV and atom at the Fermi level."]}, "run_times": {"this_property": ["r²SCAN single point with band energies (14 atoms, 256 k-points, bands at 20 k-points): 26 s on 4 vCPUs (Intel Xeon).", "r²SCAN single point with band energies, 4 runs (14 atoms, 256 k-points): from 8 s (bands at 44 k-points) to 22 s (bands at 320 k-points) on 16 vCPUs (AMD EPYC), summing to 55 s.", "BoltzTraP2, band interpolation and Boltzmann transport, 3 runs (14 atoms, 6 bands): from 2 s (20 irreducible k-points) to 3 s (91 irreducible k-points) on 4 vCPUs (Intel Xeon), summing to 8 s.", "Together these used 17 vCPU-minutes."]}}